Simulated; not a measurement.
{"formula": "BaMgIn", "space_group": "Pnma", "property": "plasma frequency and Fermi velocity", "method": {"name": "r²SCAN", "program": "The DFT code and BoltzTraP2 26.3.1", "known_error": "In our tests on 28 metals, its plasma frequencies missed the measured ones by 13% in the median and were mostly too high, most of all in the magnets Fe and FeSn, at 1.7 and 2.6 times the measured."}, "notes": ["BoltzTraP2 interpolated the bands from 630 irreducible k-points. The sums over the Fermi surface are at 300 K, without spin–orbit coupling. The plasma frequency is Drude's, unscreened. All electrons are taken to have one mean free path λ, which isn't calculated. Correlations that make electrons heavier are left out."], "caution": "The crystal's structure or ground state is in some doubt; see the notes after the results.", "values": {"plasma_frequency_eV": 2.6, "rms_fermi_velocity_1e5_m_per_s": 2.96, "resistivity_times_mean_free_path_1e-16_ohm_m2": 23.7, "lowest_plasma_frequency_eV": 2.4, "highest_plasma_frequency_eV": 2.92, "resistivity_times_mean_free_path_along_best_axis_1e-16_ohm_m2": 18.6, "resistivity_times_mean_free_path_along_worst_axis_1e-16_ohm_m2": 27.9}, "structure": {"cell": {"a": 8.736, "b": 5.265, "c": 8.732}, "sites": [["Ba", "4c", 0.0009, 0.25, 0.1912], ["Mg", "4c", 0.1618, 0.25, 0.5778], ["In", "4c", 0.3049, 0.25, 0.9012]], "relaxed_in": "r²SCAN", "starting_structure": "a calculated one from the Open Quantum Materials Database"}, "ground_state": {"method": "r²SCAN", "program": "dft", "energy_above_hull_meV_per_atom": 25, "magnetic_order": "none"}, "notes_on_the_results": {"notes": ["The plasma frequency is 2.92 eV along b, 2.46 along c and 2.40 along a, with a root mean square of 2.60. On their own k-mesh, these sums have 0.99 states per eV and atom at the Fermi level.", "The resistivity times λ is 18.6 × 10⁻¹⁶ Ω m² along b, 27.2 along a and 27.9 along c, with a harmonic mean of 23.7.", "The remaining notes are on the crystal's structure and ground state.", "The crystal lies 25 meV per atom above another structure of this formula, one from Alexandria in space group P4/nmm."]}, "run_times": {"this_property": ["r²SCAN single point with band energies, 7 runs (12 atoms, 128 k-points): from 10 s (bands at 48 k-points) to 35 s (bands at 320 k-points) on 16 vCPUs, summing to 2.5 min.", "BoltzTraP2, band interpolation and Boltzmann transport, 4 runs (12 atoms): from 2 s (6 bands, 100 irreducible k-points) to 5 s (6 bands, 246 irreducible k-points) on 4 vCPUs (Intel Xeon), summing to 15 s.", "Together these used 41 vCPU-minutes."]}}